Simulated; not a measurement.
{"formula": "Ca2TeO5", "space_group": "P2_1/c", "property": "refractive index and optical absorption", "method": {"name": "r²SCAN by independent particles, moved to HSE06's gap, without excitons, local fields, phonons or spin–orbit coupling", "program": "dft", "known_error": "In our tests on 54 crystals with direct gaps over 1.2 eV, it missed the refractive index measured below the gap by 3% on average, while Abbe numbers were about a quarter too high, and absorption near the edge was often only half the measured."}, "notes": ["If p, d or f levels of Te form a band edge, spin–orbit coupling mixes them, which can brighten a weak or forbidden transition, though not one that parity forbids, and can shrink the spread between polarisations.", "The remaining notes are on the crystal's structure and ground state.", "The gap in r²SCAN is typically 20 to 30% too narrow, by our tests."], "structure": {"cell": {"a": 7.441, "b": 5.367, "c": 11.075, "beta": 108.29}, "sites": [["Ca", "4e", 0.1558, 0.0603, 0.3171], ["Ca", "4e", 0.3405, 0.5048, 0.1358], ["Te", "2a", 0, 0, 0], ["Te", "2b", 0.5, 0, 0], ["O", "4e", 0.0174, 0.2382, 0.619], ["O", "4e", 0.1079, 0.7118, 0.6411], ["O", "4e", 0.2511, 0.1348, 0.9997], ["O", "4e", 0.3982, 0.6973, 0.9229], ["O", "4e", 0.4471, 0.1609, 0.8362]], "relaxed_in": "r²SCAN", "starting_structure": "a guess, made by putting other elements into another crystal's structure, and relaxing or resizing it with learned potentials"}, "values": {"refractive_index_at_long_wavelengths": 1.83, "electronic_permittivity": 3.35, "refractive_index_at_589_nm": 1.86, "refractive_index_at_589_nm_by_polarisation": {"at 15° from a": 1.84, "at 34° from c": 1.86, "along b": 1.87}, "birefringence_at_long_wavelengths": 0.029, "birefringence_at_589_nm": 0.029, "abbe_number": 44, "onset_of_direct_absorption_at_1_per_μm_eV": 4.86, "onset_above_band_gap_eV": 0.34, "onset_of_direct_absorption_at_10_per_μm_eV": 5.64, "direct_absorption_at_589_nm_per_μm": 0, "efficiency_of_an_ideal_solar_cell_0.5_μm_thick_by_direct_absorption_percent": 0.0}, "ground_state": {"method": "r²SCAN", "program": "dft", "energy_above_hull_meV_per_atom": 2, "magnetic_order": "none"}, "notes_on_the_results": {"notes": ["Every transition is moved up by 1.13 eV, which makes the least direct gap 4.57 eV, as in HSE06. The band gap in HSE06 is 4.53 eV, and without phonons nothing is absorbed between the two.", "The transition across r²SCAN's least direct gap, at Γ, is forbidden or nearly so: its Kane energy 2|p|²/m is under 0.01 eV. The first transition at that point whose mean Kane energy is 1 eV or more lies 0.76 eV higher.", "Some polarisation reaches 1 per μm at 4.82 eV, and at 5.16 eV all of them do, a spread of 0.34 eV. The first polarisation lies at 42° from a and the last at 23° from c, 90° apart.", "Up to 12 eV, the mean ε₂, smoothed by 0.1 eV, has peaks of 1.5 at 6.6 eV and 7.1 at 10.3 eV.", "The onsets share the error of HSE06's gap. In our tests on crystals other than halides to which it gave 4 to 6 eV, HSE06 missed 14 measured band gaps by 0.4 eV on average, nearly always too narrow, and 28 edges of absorption by as much, either way."]}, "run_times": {"this_property": ["HSE06 single point with band energies (32 atoms, 12 k-points, bands at 6 k-points): 24 s on 16 vCPUs (AMD EPYC).", "r²SCAN single point with independent-particle optics (32 atoms, 50 k-points, 264 bands, k·p interpolation between the k-points): 56 s on 16 vCPUs (AMD EPYC).", "r²SCAN single point with independent-particle optics (32 atoms, 50 k-points, 1 k-point for the optics, 89 empty bands): 19 s on 16 vCPUs (AMD EPYC).", "Together these used 26 vCPU-minutes."]}}